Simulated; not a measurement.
{"formula": "SrPd4Ga2Al", "space_group": "R-3m", "property": "electric field gradients and quadrupole couplings", "method": {"name": "r²SCAN", "program": "our DFT code", "known_error": "In our tests on 74 crystals, 83 quadrupole couplings of various elements lay typically 10% from the measured ones, and within 25% four times in five, though small ones can be far off."}, "notes": ["The gradients are for atoms at rest. Vzz is the tensor's principal value of largest size. A coupling is the size of eQVzz/h, for the isotope's tabulated quadrupole moment Q (Stone, IAEA, INDC(NDS)-0833, 2021). A site's number counts its element's sites in the structure's order."], "caution": "Some of these results are doubtful; see the notes after them.", "values": {"sites": {"Sr": {"Vzz_1e21_V_per_m2": -4.34, "asymmetry": 0.0, "isotope": "87Sr", "quadrupole_coupling_size_MHz": 32.0, "highest_NQR_line_MHz": 5.34}, "Pd1": {"Vzz_1e21_V_per_m2": 1.21, "asymmetry": 0.0, "isotope": "105Pd", "quadrupole_coupling_size_MHz": 19.3, "highest_NQR_line_MHz": 5.78}, "Pd2": {"Vzz_1e21_V_per_m2": 5.95, "asymmetry": 0.0, "isotope": "105Pd", "quadrupole_coupling_size_MHz": 94.9, "highest_NQR_line_MHz": 28.5}, "Ga": {"Vzz_1e21_V_per_m2": 6.03, "asymmetry": 0.0, "isotope": "69Ga", "quadrupole_coupling_size_MHz": 24.9, "highest_NQR_line_MHz": 12.5}, "Al": {"Vzz_1e21_V_per_m2": -0.32, "asymmetry": 0.0, "Vzz_axis": "along c (towards a neighbouring Pd)", "isotope": "27Al", "quadrupole_coupling_size_MHz": 1.13, "highest_NQR_line_MHz": 0.339}}}, "structure": {"cell": {"a": 4.309, "c": 26.98}, "sites": [["Sr", "3a", 0, 0, 0], ["Pd", "6c", 0, 0, 0.1369], ["Pd", "6c", 0, 0, 0.4103], ["Ga", "6c", 0, 0, 0.2387], ["Al", "3b", 0, 0, 0.5]], "relaxed_in": "r²SCAN", "starting_structure": "a calculated one from the Alexandria database"}, "ground_state": {"method": "r²SCAN", "program": "our DFT code", "energy_above_hull_meV_per_atom": 113, "magnetic_order": "none"}, "notes_on_the_results": {"notes": ["At Al, a coarser mesh of k-points changes the gradient by 6%.", "By Löwdin's projections, Al's p orbital along the axis of Vzz holds 0.65 electrons, and the two across it 0.73 each on average. These counts move charge from anions to cations, so they compare only between sites with like neighbours, and to about 0.03 electron. In our tests an imbalance of under 0.2 electron followed the gradient poorly.", "The gradient at Pd1 and Pd2 is what is left of large parts that cancel. In our repeats of gradients over 0.3 × 10²¹ V/m² that passed our other checks, our DFT code's and VASP's sizes differed by over a quarter at 3 of 36 sites of Pd and 12 of 55 of Pt.", "At Sr, Pd1, Pd2 and Ga, a coarser mesh of k-points may change the gradient by up to a quarter, or by 0.04 × 10²¹ V/m² where it is small."]}, "run_times": {"this_property": ["Our DFT code, r²SCAN single point with electric field gradients (8 atoms, 3,200 k-points): 22 s on 16 vCPUs (Intel Xeon).", "Our DFT code, r²SCAN single point with electric field gradients (8 atoms, 1,350 k-points): 50 s on 4 vCPUs (Intel Xeon).", "Our DFT code, r²SCAN single point (8 atoms, 722 k-points): 47 s on 4 vCPUs (Intel Xeon).", "Together these used 12 vCPU-minutes."]}}